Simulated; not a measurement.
{"formula": "Li2Cu2O(SO4)2", "space_group": "P4_2/m", "property": "electric field gradients and quadrupole couplings", "method": {"name": "r²SCAN+U (U = 3 eV on Cu)", "program": "dft", "known_error": "In our tests on 74 crystals, none a known magnet or with a U, 83 quadrupole couplings lay typically 10% from the measured ones, but small ones can be far off, and in four salts with nearly degenerate d orbitals Fe's Mössbauer splittings were mostly 1.6 to 3 times too large."}, "notes": ["The gradients are for atoms at rest. Vzz is the tensor's principal value of largest size. A coupling is the size of eQVzz/h, for the isotope's tabulated quadrupole moment Q (Stone, IAEA, INDC(NDS)-0833, 2021). A site's number counts its element's sites in the structure's order.", "The remaining notes are on the crystal's structure and ground state.", "In our tests on ten oxides and oxychlorides of divalent Cu, the gap in r²SCAN with a U missed measured ones by 0.4 eV on average, and was from 1.0 too narrow to 0.4 too wide.", "r²SCAN+U can choose the wrong magnetic order, or give one to a crystal that really has none."], "caution": "Some of these results are doubtful; see the notes after them.", "structure": {"cell": {"a": 8.305, "c": 5.097}, "sites": [["Li", "2c", 0, 0.5, 0], ["Li", "2e", 0, 0, 0.25], ["Cu", "4j", 0.3375, 0.437, 0], ["S", "4j", 0.2756, 0.8218, 0], ["O", "2f", 0.5, 0.5, 0.25], ["O", "4j", 0.1659, 0.9612, 0], ["O", "4j", 0.1865, 0.67, 0], ["O", "8k", 0.1675, 0.3797, 0.2623]], "relaxed_in": "r²SCAN+U (U = 3 eV on Cu)", "starting_structure": "a calculated one from the Materials Cloud three-dimensional crystals database, as copied in the data set Massive Atomic Diversity"}, "values": {"sites": {"Li1": {"Vzz_1e21_V_per_m2": 0.07, "asymmetry": 0.54, "isotope": "7Li", "quadrupole_coupling_size_MHz": 0.068, "highest_NQR_line_MHz": 0.036}, "Li2": {"Vzz_1e21_V_per_m2": 0.025, "asymmetry": 0.0, "isotope": "7Li", "quadrupole_coupling_size_MHz": 0.024, "highest_NQR_line_MHz": 0.012}, "Cu": {"Vzz_1e21_V_per_m2": -14.5, "asymmetry": 0.08, "Vzz_axis": "at right angles to c", "isotope": "63Cu", "quadrupole_coupling_size_MHz": 76.9, "highest_NQR_line_MHz": 38.5}, "S": {"Vzz_1e21_V_per_m2": -0.82, "asymmetry": 0.92, "isotope": "33S", "quadrupole_coupling_size_MHz": 1.37, "highest_NQR_line_MHz": 0.777}, "O1": {"Vzz_1e21_V_per_m2": 2.65, "asymmetry": 0.0, "isotope": "17O", "quadrupole_coupling_size_MHz": 1.64, "highest_NQR_line_MHz": 0.491}, "O2": {"Vzz_1e21_V_per_m2": 13.7, "asymmetry": 0.02, "isotope": "17O", "quadrupole_coupling_size_MHz": 8.47, "highest_NQR_line_MHz": 2.54}, "O3": {"Vzz_1e21_V_per_m2": 13.3, "asymmetry": 0.18, "isotope": "17O", "quadrupole_coupling_size_MHz": 8.24, "highest_NQR_line_MHz": 2.46}, "O4": {"Vzz_1e21_V_per_m2": 14.3, "asymmetry": 0.32, "isotope": "17O", "quadrupole_coupling_size_MHz": 8.88, "highest_NQR_line_MHz": 2.61}}}, "ground_state": {"method": "r²SCAN+U", "program": "dft", "energy_above_hull_meV_per_atom": 2, "magnetic_order": "antiferromagnetic"}, "notes_on_the_results": {"notes": ["Among the atoms of Cu, Vzz lies along 2 different directions.", "By Löwdin's projections, Cu's d orbitals hold 9.27 electrons, and dxy + dx²−y² − (dxz + dyz)/2 − dz² is −0.65, with z along the axis of Vzz. These counts move charge from anions to cations, so they compare only between sites with like neighbours, and to about 0.03 electron. A positive imbalance makes Vzz more positive, but uneven p orbitals, which aren't counted, often outweigh it.", "The gradients are those of the magnetic state, whose order, uneven filling of the orbitals or slight distortion can give a site a gradient or an asymmetry that the structure's symmetry forbids. Where it makes a site's atoms differ, the largest is given. Vzz runs from +1.34 to +2.65 at O1. An NQR line leaves out the hyperfine field of that order, which would split it.", "Where the asymmetry is near 1, Vzz's sign and axis say little.", "The remaining notes are on the crystal's structure and ground state.", "The electrons with a U may settle in several states, and this is the lowest that a search found in this cell."]}, "run_times": {"this_property": ["r²SCAN+U single point with electric field gradients (60 atoms, 4×4×4 k-mesh, spin-polarised): 79 s on 16 vCPUs (AMD EPYC).", "r²SCAN+U single point (60 atoms, 4×4×4 k-mesh, spin-polarised): 85 s on 16 vCPUs (AMD EPYC).", "Together these used 44 vCPU-minutes."]}}